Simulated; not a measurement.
{"formula": "K2(OH)Br", "space_group": "P2_1/m", "property": "point defect", "of": {"defect": "O on Br's site"}, "method": {"name": "r²SCAN supercell at one k-point, searched from several starting structures in PBEsol, corrected for its size, and set against HSE06's band edges", "program": "VASP 6.6.1, with our DFT code for the band edges and the permittivity, and pydefect 0.10.1 for the correction"}, "notes": ["Charges from +3 to −1 were calculated, in a supercell of 50 atoms whose images lie 10.0 Å apart. There, at one mean-value k-point, away from Γ, VASP relaxed 18 defect structures with PBEsol, and then, with r²SCAN, the best at each charge that the defect held. A relaxation stops, often at its first step in the second functional, once it is predicted to gain under 4 meV more in the first or 8 meV in the second, and that gain is counted. One that runs out of steps may have up to 50 meV left. The size correction (after Kumagai and Oba) uses a static permittivity of 5.4 to 6.2 by axis.", "Only the nearest neighbours are listed, so longer bonds may be left out.", "The remaining notes are on the crystal's structure and ground state.", "The gap in r²SCAN is typically 20 to 30% too narrow, by our tests."], "caution": "Some of these results are doubtful; see the notes after them.", "values": {"stable_charges": null, "transition_levels": null, "formation_energy_with_fermi_level_at_valence_band_top_eV": null, "formation_energy_with_fermi_level_in_mid_gap_eV": null}, "structure": {"cell": {"a": 6.71, "b": 4.248, "c": 8.47, "beta": 108.15}, "sites": [["K", "2e", 0.205, 0.25, 0.3818], ["K", "2e", 0.2098, 0.25, 0.966], ["O", "2e", 0.8135, 0.25, 0.8281], ["H", "2e", 0.6622, 0.25, 0.7887], ["Br", "2e", 0.6784, 0.25, 0.3]], "relaxed_in": "r²SCAN", "starting_structure": "a calculated one from the Materials Project"}, "ground_state": {"method": "r²SCAN", "program": "our DFT code", "energy_above_hull_meV_per_atom": 3, "magnetic_order": "none"}, "notes_on_the_results": {"notes": ["The band edges are HSE06's, by our DFT code, 5.2 eV apart. Aligned by the mean electrostatic potential, HSE06's valence-band top lies 0.74 eV below r²SCAN's, and its conduction-band bottom 0.17 eV above r²SCAN's, whose gap is 4.26 eV with the supercell's settings. Unless it is said below, a deep level stays put while those edges move, so its depth changes by that edge's shift.", "The defect's levels aren't settled, since at a charge of +3 and +2 a run didn't finish or didn't settle.", "The study goes on without counting those runs of the defect, so none of the numbers below is settled. That leaves no calculated state at a charge of +3, though one there may be stable. It may lie far lower, so any formation energy below may be far too high, and any charge beyond those that were calculated is a guess. As the Fermi level rises through the gap, the defect's charge goes from +2 to 0, then −1. (+2/0) lies 1.33 eV above the valence-band top and 3.85 eV below the conduction-band bottom. It takes more than one electron at once (negative U), and there the charge +1 lies 0.23 eV higher. (0/−1) lies 3.18 eV above the valence-band top and 2.00 eV below the conduction-band bottom. A missing state could only deepen the acceptor level.", "At a charge of −1, it has 6 K at 2.67 to 2.89 Å and 1 H at 3.23 Å, where Br had 2 H at 3.04 Å and 7 K at 3.33 to 3.51 Å (of which 1 K is now 3.90 Å away and 1 H is now 3.28 Å away), and lies 0.4 Å off the site, and one K atom has moved 0.9 Å towards the defect's site. At a charge of 0, with one unpaired electron and 97% of the atoms' spin on one O, it has 6 K at 2.87 to 3.32 Å and 2 H at 3.32 to 3.36 Å, where Br had 2 H at 3.04 Å and 7 K at 3.33 to 3.51 Å (of which 1 K is now 3.84 Å away), and lies 0.4 Å off the site. At a charge of +2, with one unpaired electron and 97% of the atoms' spin on two O, it has 2 H at 0.99 Å and 3 K at 2.87 to 2.92 Å, where Br had 2 H at 3.04 Å and 7 K at 3.33 to 3.51 Å (of which 4 K are now 3.97 to 4.65 Å away), and lies 1.1 Å off the site, and 2 H atoms have moved 2.6 to 3.3 Å off their sites, and two O have formed a bond of 1.35 Å.", "Formation energy, not settled: 0.99 eV with the Fermi level in mid-gap (−1.66 eV at the valence-band top and −1.00 eV at the conduction-band bottom), under the conditions of growth that favour the defect most, with chemical potentials, counted from the elements at 0 K, of −1.10 eV for O and −2.72 eV for Br, in equilibrium with solid KBr from the Materials Project and solid K₂O₂ from the Materials Project. Under the conditions that favour it least, it costs 1.25 eV more. Where the energy is below zero, the defect would form until it had moved the Fermi level. These energies put the crystal 3 meV per atom above its competing phases of other formulas, which is within the functional's error, so it is taken as level with them, which narrows the chemical potentials' range or fixes them.", "At a charge of −1 the defect can capture a hole from the valence-band top, which frees 3.18 eV. Its luminescence isn't settled, since its levels aren't, so these numbers are only for information. The atoms then move, by 5.9 amu^½ Å in mass-weighted distance, and give 1.20 eV to phonons, so the emission peaks at 1.98 eV. Of that relaxation, 0.46 eV is the correction for the cell's size, mostly for the ions' polarisation beyond it. The motion and its forces are only those within the cell. By the forces that set off that motion, the phonons' mean energy is 29 meV, and so the Huang–Rhys factor is 41. That makes the band 0.44 eV wide at half its height in the cold, and 0.62 eV at 300 K. The two states' parabolas cross 0.82 eV up, which is the classical barrier to capture without light. Any error in HSE06's gap passes into these energies.", "At a charge of +3 and +2 at least one starting structure didn't settle, or rearranged the whole cell, and is left out."], "on_the_method": {"known_error": "This sort of defect wasn't checked systematically, but donors' levels deeper than 0.1 eV were 0.4 eV from measured ones on average, and anion vacancies' 0.6 eV; formation energies were 0.5 eV off for Schottky and Frenkel pairs, nearly all in halides, and a like calculation of neutral oxygen vacancies was 0.8 eV off."}}, "run_times": {"this_property": ["Our DFT code, r²SCAN single point (10 atoms, 36 k-points): 10 s on 4 vCPUs (Intel Xeon).", "Our DFT code, HSE06 single point with band energies (10 atoms, 30 k-points, bands at 3 k-points): 43 s on 16 vCPUs (Intel Xeon).", "Our DFT code, r²SCAN single point with band energies (10 atoms, 96 k-points, bands at 4 k-points): 13 s on 4 vCPUs (Intel Xeon).", "Our DFT code, r²SCAN DFPT Γ-point phonons, permittivity and Born charges with their ground state (10 atoms, 36 k-points, further k-points of its own for the field's response): 19 s on 16 vCPUs (AMD EPYC).", "pydefect, finite-size charge corrections, 15 runs: 2 to 3 s each on 4 vCPUs, summing to 33 s.", "Its runs, timed or not, include those on the perfect crystal, and any on an element, but not those behind its hull of competing phases."]}}